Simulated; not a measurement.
{"formula": "Hf2AlSi", "space_group": "P2_1/m", "property": "electric field gradients and quadrupole couplings", "method": {"name": "r²SCAN", "program": "dft", "known_error": "In our tests on 74 crystals, 83 quadrupole couplings of various elements lay typically 10% from the measured ones, and within 25% four times in five, though small ones can be far off."}, "notes": ["The gradients are for atoms at rest. Vzz is the tensor's principal value of largest size. A coupling is the size of eQVzz/h, for the isotope's tabulated quadrupole moment Q (Stone, IAEA, INDC(NDS)-0833, 2021). A site's number counts its element's sites in the structure's order.", "Spin–orbit coupling is left out, which can move the gradients at and beside Hf. In our tests it moved some heavy elements' by next to nothing, and Bi's in Bi₂Se₃ by over half."], "caution": "Some of these results are doubtful; see the notes after them.", "values": {"sites": {"Hf1": {"Vzz_1e21_V_per_m2": -6.8, "asymmetry": 0.12, "isotope": "177Hf", "quadrupole_coupling_size_MHz": 554, "highest_NQR_line_MHz": 119}, "Hf2": {"Vzz_1e21_V_per_m2": -2.65, "asymmetry": 0.94, "isotope": "177Hf", "quadrupole_coupling_size_MHz": 216, "highest_NQR_line_MHz": 41.8}, "Al": {"Vzz_1e21_V_per_m2": 1.23, "asymmetry": 0.68, "Vzz_axis": "along b", "isotope": "27Al", "quadrupole_coupling_size_MHz": 4.35, "highest_NQR_line_MHz": 1.21}, "Si": {"Vzz_1e21_V_per_m2": 0.65, "asymmetry": 0.2}}}, "structure": {"cell": {"a": 5.372, "b": 3.78, "c": 7.57, "beta": 110.5}, "sites": [["Hf", "2e", 0.2037, 0.25, 0.4207], ["Hf", "2e", 0.7308, 0.25, 0.9318], ["Al", "2e", 0.6243, 0.25, 0.2885], ["Si", "2e", 0.1386, 0.25, 0.7919]], "relaxed_in": "r²SCAN", "starting_structure": "a calculated one from the Alexandria database"}, "ground_state": {"method": "r²SCAN", "program": "dft", "energy_above_hull_meV_per_atom": 52, "magnetic_order": "none"}, "notes_on_the_results": {"notes": ["By Löwdin's projections, Al's p orbital along the axis of Vzz holds 0.73 electrons, and the two across it 0.86 each on average. These counts move charge from anions to cations, so they compare only between sites with like neighbours, and to about 0.03 electron. In our tests an imbalance of under 0.2 electron followed the gradient poorly.", "At Hf1, Hf2 and Si, a coarser mesh of k-points may change the gradient by up to a quarter, or by 0.04 × 10²¹ V/m² where it is small.", "Where the asymmetry is near 1, Vzz's sign and axis say little."]}, "run_times": {"this_property": ["r²SCAN single point with electric field gradients, 2 runs (8 atoms): 31 s (1,296 k-points) and 45 s (2,688 k-points) on 16 vCPUs (Intel Xeon).", "r²SCAN single point (8 atoms, 630 k-points): 23 s on 16 vCPUs (Intel Xeon).", "Together these used 26 vCPU-minutes."]}}